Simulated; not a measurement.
{"formula": "Ti", "space_group": "P6_3/mmc", "property": "the elastic constants, and the bulk, shear and Young's moduli", "method": {"name": "small strains, starting from the crystal as relaxed in revPBE", "program": "our DFT code", "run_in": "revPBE", "as_run": ["Our DFT code strained the relaxed crystal, in revPBE."], "in_general": "The cell is strained slightly along each independent direction, its atoms are relaxed, and the elastic constants are read from the stresses, in the ground state's own method and magnetic order. The moduli are Hill's means for a dense polycrystal at 0 K. They say how a perfect crystal gives at first, and nothing of when it yields or breaks. Our DFT code, VASP or ABINIT gives the forces and stresses, and our own scripts fit the constants to them. Outside our DFT code they also relax the atoms, and they correct VASP's stress for its cutoff."}, "notes": ["Our DFT code strained the relaxed crystal, in revPBE."], "values": {"bulk_modulus_in_GPa": 107, "shear_modulus_in_GPa": 48, "Young's_modulus_in_GPa": 125}, "structure": {"cell": {"a": 2.959, "c": 4.684}, "sites": [["Ti", "2c", "1/3", "2/3", 0.25]], "relaxed_in": "revPBE", "starting_structure": "a measured one from the Crystallography Open Database"}, "notes_on_the_results": {"notes": ["Elastic constants in GPa (atoms relaxed under strains of about 2%, x along a and y in the plane of a and b): C₁₁ = 172, C₁₂ = 77.1, C₁₃ = 71.0, C₃₃ = 182, C₄₄ = 45.1.", "A polycrystal, by Hill's mean: bulk modulus 107 GPa, shear modulus 47.9 GPa, Young's modulus 125 GPa, Poisson's ratio 0.31."]}, "run_times": {"this_calculation": ["Our DFT code, revPBE relaxation in a fixed cell for the elastic constants, 2 runs (2 atoms, 14,112 k-points, 1 step): 3 s each on 4 vCPUs (AMD EPYC).", "Our DFT code, revPBE relaxation in a fixed cell for the elastic constants, 2 runs (2 atoms, 14,112 k-points, 3 steps): 18 to 26 s each on 16 vCPUs (AMD EPYC).", "Together these used 12 vCPU-minutes."]}}